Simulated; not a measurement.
{"property": "how strain changes a hop's barrier", "host": "wurtzite GaN", "formula": "GaN", "defect": "O on a site of N paired with a vacancy of N", "symbol": "O_N–v_N", "method": "Plane-wave PAW DFT, in a supercell of 156 sites with one k-point away from Γ, Gaussian smearing of 0.01 eV and no symmetry, at 0 K and without vibrations, dispersion or spin–orbit coupling. The starts are the lowest form and the highest saddle of the lowest path for long-range travel that a search with elastic bands had found in r²SCAN, without strain and with an older build. That path keeps the vacancy within 4.5 Å of the guest. r²SCAN relaxed the atoms to 0.005 eV/Å without strain, and to 0.01 at each strain of the series. The saddle, to twice those forces, came from a minimum-mode search that tested its curvature and order once but not its ends, and was mostly followed by relaxations across that mode and our own Newton steps along it. HSE06 and PBEsol each moved the atoms again, without strain. Each method has its own lattice and elastic constants, and its cutoff's middle is 570 eV in r²SCAN, 510 eV in HSE06 and 510 eV in PBEsol. Each relaxed cell was searched for lower electronic states. A strained one starts from the unstrained structure and magnetic order, so another form may come lower under strain. Dipoles come from the stress less the perfect supercell's, averaged over the defect's own symmetry. Charged formation energies have Kumagai and Oba's correction, with r²SCAN's static permittivity and its slope in the strain. Their dipoles take the band edge's own slope, in place of the program's estimated offset. A barrier is a plain difference of energies.", "known_error": "This kind missed its check against measurements. The main methods missed five measured migration volumes, all small, by 93% of their mean size on average. Only one was in a host with a gap, germanium, where r²SCAN has the right sign but over twice the size. No saddle's anisotropy was checked. A migration volume can depend on the supercell's size, mostly in oxides and Ge. In r²SCAN a larger supercell changed 13 of 77 migration volumes by over 10% and 0.5 Å³, with a median of 19% among those. Ten of them were among the 32 in oxides, and two among the five in Ge.", "definitions": "Strain and stress are positive in tension. The conventional cell's a lies along x and its b in the plane of x and y, and tensors are listed as xx, yy, zz, yz, xz and xy. The elastic dipole is minus the formation energy's slope in the strain, with the atoms' chemical potentials fixed. The relaxation volume is that energy's slope in the pressure, where 1 Å³ is 6.24 meV/GPa. It's the crystal's change of volume at a fixed number of sites. An atom's listed neighbours are only its nearest, and may leave out bonds that are over about a tenth longer. So these volumes and the series leave out the new site that a vacancy's atom may take elsewhere, which its formation volume and enthalpy would include. A charged defect's values depend on where its electrons go, and have the Fermi level tied to the valence band's top unless they name the conduction band. Where a strain splits either edge, dipoles and slopes take its mean. The barrier is the saddle's energy over the lowest form's, which needn't lie beside it, and leaves out the defect's formation. The migration dipole is the saddle's less the mean over the lowest form's orientations, and a positive migration volume means that pressure raises the barrier. Under biaxial strain the crystal is a film on the named plane with a free face, and under uniaxial stress a bar along the named direction with free sides, both by linear elasticity. Planes or directions that are alike in r²SCAN are listed apart where another method tells them apart. They may be alike only by chance. Otherwise that method's state has less symmetry, or a slight distortion was averaged away in r²SCAN, and then which of them is singled out is arbitrary. Slopes are for the printed orientation under each equivalent plane or direction. The series takes at each sign the one that lowers the energy most, as if the defect could turn, and does so for the form and the saddle separately, so it gives the easiest copy of this hop, which needn't be enough for long-range travel. The barrier's slopes hold only while a strain splits the lowest form's orientations by less than kT.", "notes": ["The guest and the vacancy have formal charges of one sign, so the pair may not stay together.", "Another form lay within 0.15 eV of the lowest, and could fall below it under strain.", "At the charge +2: In the search this pair lay above its separated parts at every Fermi level, so it isn't bound, and would last only while they can't move.", "This charge needn't be the stable one at a given Fermi level.", "The series changes the barrier by more than the margin at which the search met another saddle on this path and another path's top. No such rival was strained, so at the larger strains this needn't be the barrier to travel.", "Without strain, one such path runs only within one plane, or any equivalent one, and the search found none as low that spreads further.", "At a biaxial strain of +1% in r²SCAN, the saddle may have changed its form, as an atom moved 0.32 Å.", "At a biaxial strain of +2% in r²SCAN, the saddle may have changed its form, as an atom moved 0.38 Å."], "host_crystal": {"space_group": "P6_3mc", "a_b_c_Å": {"r²SCAN": [3.184, 3.184, 5.184], "HSE06": [3.185, 3.185, 5.178], "PBEsol": [3.183, 3.183, 5.185]}, "volume_per_atom_Å3": {"r²SCAN": 11.38, "HSE06": 11.37, "PBEsol": 11.37}, "bulk_modulus_GPa": {"r²SCAN": 196, "HSE06": 199, "PBEsol": 189}, "elastic_constants_in_r²SCAN_GPa": {"C11": 362, "C12": 133, "C13": 94, "C33": 400, "C44": 98, "C66": 115}, "band_gap_eV": {"r²SCAN": 2.37, "HSE06": 3.22, "PBEsol": 1.89}, "gap_under_pressure_meV_per_GPa": {"r²SCAN": 35.7, "HSE06": 38.6, "PBEsol": 34.9}}, "lowest_form": {"charge": 2, "net_spin_μB": 0, "structure_in_r²SCAN": {"point_group_within_0.1_Å": "m", "in_words": "One O has 4 Ga at 2.02 to 2.03 Å, and lies on a site of N, which in the perfect crystal has 4 neighbours at a mean 1.95 Å. A site of N, which in the perfect crystal has 4 neighbours at a mean 1.95 Å, is empty, with 4 Ga at 1.93 to 2.03 Å from its middle.", "nearest_atoms_Å": ["O 1.59 -0.92 1.29", "Ga -0.02 1.83 -0.66", "Ga -1.60 -0.90 -0.66", "Ga -3.20 1.85 -0.64", "Ga 1.59 0.99 1.96", "Ga -0.06 -1.87 1.96", "Ga -1.59 0.92 -3.32", "Ga 1.60 -0.92 -0.74", "Ga 3.25 -1.88 1.96"]}, "Bader_charges_and_volumes_in_r²SCAN": "O -1.34 e and 12.9 Å³; the perfect host's Ga +1.67 e and 9.2 Å³; the perfect host's N -1.67 e and 13.6 Å³", "elastic_dipole_eV": {"r²SCAN": [2.4, 2.0, -3.5, 0.1, -0.2, -0.3], "HSE06": [2.0, 1.6, -3.5, 0.1, -0.2, -0.3], "PBEsol": [2.5, 2.1, -3.6, 0.1, -0.2, -0.3]}, "relaxation_volume_Å3": {"r²SCAN": 0.2, "HSE06": 0.0, "PBEsol": 0.3}, "relaxation_volume_with_the_Fermi_level_at_the_conduction_band_Å3": {"r²SCAN": 11.7, "HSE06": 12.4, "PBEsol": 11.5}}, "saddle": {"charge": 2, "net_spin_μB": 0, "structure_in_r²SCAN": {"point_group_within_0.1_Å": "1", "in_words": "One O has 4 Ga at 1.91 to 2.07 Å, and lies 0.29 Å from a site of N, which in the perfect crystal has 4 neighbours at a mean 1.95 Å. One N lies between the sites, with 2 Ga at 1.83 to 1.86 Å and 1 Ga at 2.03 Å. A site of N, which in the perfect crystal has 4 neighbours at a mean 1.95 Å, is empty, with 4 Ga at 1.83 to 1.94 Å from its middle. A site of N, which in the perfect crystal has 4 neighbours at a mean 1.95 Å, is empty, with 4 Ga at 2.09 to 2.37 Å from its middle. The host's other largest moves are Ga by 0.41 Å and Ga by 0.32 Å.", "nearest_atoms_Å": ["N 0.35 -0.02 -0.15", "O -1.86 0.34 1.02", "Ga 1.53 0.29 -1.51", "Ga -0.02 -0.63 -3.60", "Ga -1.46 0.33 -1.01", "Ga -0.15 -0.72 1.50", "Ga -3.39 -0.67 1.58", "Ga -0.01 -2.43 -1.04", "Ga -1.68 2.21 1.55", "Ga 1.50 2.32 1.53", "Ga 3.41 -0.78 1.59"]}, "Bader_charges_and_volumes_in_r²SCAN": "O -1.35 e and 12.1 Å³; N -1.60 e and 14.8 Å³", "elastic_dipole_eV": {"r²SCAN": [9.4, 8.8, 6.1, -3.7, -8.0, 0.0], "HSE06": [9.3, 9.0, 7.2, -3.7, -8.5, -0.3], "PBEsol": [9.9, 7.7, 2.2, -3.0, -5.7, 1.8]}, "relaxation_volume_Å3": {"r²SCAN": 6.6, "HSE06": 6.8, "PBEsol": 5.6}, "relaxation_volume_with_the_Fermi_level_at_the_conduction_band_Å3": {"r²SCAN": 18.0, "HSE06": 19.2, "PBEsol": 16.8}}, "hop": {"largest_moves_between_its_ends": "N by (1.6, 0.9, 2.6) Å", "barrier_eV": {"r²SCAN": 4.01, "HSE06": 4.1, "PBEsol": 3.71}, "migration_dipole_eV": {"r²SCAN": [7.2, 6.6, 9.6, -3.7, -8.0, 0.0], "HSE06": [7.5, 7.2, 10.6, -3.7, -8.5, -0.3], "PBEsol": [7.6, 5.4, 5.8, -3.0, -5.7, 1.8]}, "migration_volume_Å3": {"r²SCAN": 6.4, "HSE06": 6.8, "PBEsol": 5.3}, "slopes_of_the_barrier": {"meV_per_%_of_biaxial_strain": {"(0 0 1)": {"r²SCAN": -94, "HSE06": -96, "PBEsol": -102}}, "meV_per_%_of_strain_under_uniaxial_stress": {"[1 0 0]": {"r²SCAN": -36, "HSE06": -35, "PBEsol": -49}, "[1 1 0]": {"r²SCAN": -30, "HSE06": -28, "PBEsol": -48}, "[0 1 0]": {"r²SCAN": -29, "HSE06": -35, "PBEsol": -6}}}, "classical_rates_with_an_assumed_prefactor_of_1e13_per_s": {"at_400_°C": {"log10_of_hops_per_s": {"r²SCAN": -17.0, "HSE06": -17.7, "PBEsol": -14.8}, "factor_at_1_GPa_of_pressure": {"r²SCAN": 0.5, "HSE06": 0.48, "PBEsol": 0.56}, "range_of_the_methods_in_decades": 2.9}, "at_1000_°C": {"log10_of_hops_per_s": {"r²SCAN": -2.9, "HSE06": -3.2, "PBEsol": -1.7}, "factor_at_1_GPa_of_pressure": {"r²SCAN": 0.7, "HSE06": 0.68, "PBEsol": 0.74}, "range_of_the_methods_in_decades": 1.5}}}, "agreement_of_the_methods": "Each of the defect's volumes and slopes has 3 methods. Of the 8 that aren't close to zero, they agree on every sign, and their range is a median 20% of the largest size.", "series_in_r²SCAN": {"hydrostatic_pressure": {"volume_change_%": [-1.5, 0.0, 1.5], "pressure_GPa": [3.05, 0.0, -2.84], "lowest_form": {"mean_distance_from_O_to_its_4_nearest_Ga_Å": [2.016, 2.028, 2.041], "mean_distance_from_an_empty_site_of_N_to_its_neighbours_Å": [1.938, 1.963, 1.988]}, "saddle": {"mean_distance_from_O_to_its_4_nearest_Ga_Å": [2.0, 2.001, 2.007], "mean_distance_from_an_empty_site_of_N_to_its_neighbours_less_any_that_has_left_its_site_Å": [2.006, 2.044, 2.069]}, "barrier_eV": [4.116, 4.005, 3.886]}, "biaxial_strain_on_(0 0 1)": {"strain_%": [-2.0, -1.0, 0.0, 1.0, 2.0], "stress_GPa": [-9.67, -4.67, 0.0, 4.32, 8.31], "volume_change_per_unit_strain": 1.53, "lowest_form": {"mean_distance_from_O_to_its_4_nearest_Ga_Å": [2.004, 2.016, 2.028, 2.041, 2.054], "mean_distance_from_an_empty_site_of_N_to_its_neighbours_Å": [1.921, 1.941, 1.963, 1.987, 2.01]}, "saddle": {"mean_distance_from_O_to_its_4_nearest_Ga_Å": [1.979, 1.99, 2.001, 2.02, 2.03], "mean_distance_from_an_empty_site_of_N_to_its_neighbours_less_any_that_has_left_its_site_Å": [2.003, 2.024, 2.044, 2.047, 2.069]}, "barrier_eV": [4.14, 4.086, 4.005, 3.887, 3.737]}, "uniaxial_stress_along_[1 0 0]_unless_another_is_named": {"strain_%": [-1.0, 0.0, 1.0], "stress_GPa": [-3.1, 0.0, 2.98], "volume_change_per_unit_strain": 0.52, "lowest_form": {"direction": ["[1 1 0]", null, "[1 0 0]"], "mean_distance_from_O_to_its_4_nearest_Ga_Å": [2.024, 2.028, 2.033], "mean_distance_from_an_empty_site_of_N_to_its_neighbours_Å": [1.956, 1.963, 1.971]}, "saddle": {"direction": ["[0 1 0]", null, "[1 0 0]"], "mean_distance_from_O_to_its_4_nearest_Ga_Å": [2.009, 2.001, 2.013], "mean_distance_from_an_empty_site_of_N_to_its_neighbours_less_any_that_has_left_its_site_Å": [2.014, 2.044, 2.03]}, "barrier_eV": [4.023, 4.005, 3.962]}}, "run_times": ["r²SCAN relaxation and search for lower states of the perfect supercell, in the DFT code (156 atoms): 181 s on 8 vCPUs (AMD EPYC).", "r²SCAN relaxation and search for lower states, in the DFT code (155 atoms): 184 s on 8 vCPUs (AMD EPYC).", "r²SCAN relaxations and searches for lower states under strain of the perfect supercell, in the DFT code, 5 runs (156 atoms): 207 to 513 s each on 8 vCPUs (AMD EPYC).", "r²SCAN relaxations and searches for lower states under strain, in the DFT code (155 atoms): 1,335 s on 8 vCPUs (Intel Xeon).", "r²SCAN saddle search and search for lower states, in the DFT code (155 atoms): 1,681 s on 8 vCPUs (Intel Xeon).", "r²SCAN saddle searches and searches for lower states under strain, in the DFT code (155 atoms): 6,784 s on 8 vCPUs (AMD EPYC).", "HSE06 relaxation and search for lower states of the perfect supercell, in the DFT code (156 atoms): 30 s on one H200.", "HSE06 relaxation and search for lower states, in the DFT code (155 atoms): 29 s on one H200.", "HSE06 saddle search and search for lower states, in the DFT code (155 atoms): 39 s on one H100.", "PBEsol relaxation and search for lower states of the perfect supercell, in the DFT code (156 atoms): 77 s on 8 vCPUs (AMD EPYC).", "PBEsol relaxation and search for lower states, in the DFT code (155 atoms): 100 s on 8 vCPUs (AMD EPYC).", "PBEsol saddle search and search for lower states, in the DFT code (155 atoms): 571 s on 8 vCPUs (AMD EPYC)."]}